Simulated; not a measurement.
{"formula": "VIr", "space_group": "Cmmm", "property": "relaxed structure and ground state", "method": {"name": "LDA", "program": "dft", "in_general": "The crystal is relaxed with density functional theory in a plane-wave PAW code, using LDA, the local density approximation, with spin. DFT starts from a learned potential's guess (PET-MAD or PET-OMat) where that lies near the starting structure, and from the starting structure too where the guess goes far. A few collinear magnetic orders are tried wherever a moment survives, and the relaxation keeps the starting symmetry unless such an order lowers it. All this is at 0 K, for perfectly ordered crystals, without zero-point energy, spin–orbit coupling, a Hubbard U or long-range dispersion forces.", "caveats": ["Its PAW files were made for PBE, and in tests two programs' LDA formation energies typically differed by 0.01 eV per atom, and by 0.02 in oxides."]}, "values": {"volume_Å3_per_atom": 13.09, "density_g_per_cm3": 15.42, "formation_energy_eV_per_atom": -0.532, "band_gap_eV": 0.0, "magnetic_order": "none"}, "structure": {"cell": {"a": 5.729, "b": 6.622, "c": 2.76}, "sites": [["V", "4g", 0.2033, 0, 0], ["Ir", "4j", 0, 0.2846, 0.5]], "relaxed_in": "LDA", "starting_structure": "a measured one from the Crystallography Open Database", "before_relaxation": {"space_group": "Cmmm", "cell": {"a": 5.791, "b": 6.756, "c": 2.796}, "sites": [["V", "4g", 0.22, 0, 0], ["Ir", "4j", 0, 0.28, 0.5]]}}, "measured": ["Measured at an unlisted temperature: a = 5.791 Å, b = 6.756 Å and c = 2.796 Å (Giessen and Grant, Acta Crystallographica 18, 1080, 1965; COD 2310206). The relaxed volume is 4.3% smaller. In the measured cell, the relaxed fractional coordinates put every atom within 0.10 Å of its measured place."], "notes_on_the_results": {"notes": ["Relaxed VIr: space group Cmmm, 4 atoms in the primitive cell, 13.09 Å³ per atom, 15.42 g/cm³", "Neighbours: V has 3 V (1 at 2.33 and 2 at 2.76 Å) and 8 Ir at 2.61 Å. Ir has 8 V at 2.61 Å and 5 Ir (2 at 2.76, 1 at 2.85 and 2 at 2.90 Å).", "Formation energy: −0.532 eV per atom, from bcc V (space group Im-3m) and fcc Ir (space group Fm-3m).", "Magnetism: no moments. No lower state came from starting with parallel or opposed spins.", "Band gap (LDA): none, so it is a metal. The density of states at the Fermi level, averaged over about 0.1 eV, is 0.63 per eV per atom."]}, "run_times": {"this_calculation": ["LDA single point, 10 runs: from 3 s (4 atoms, 576 k-points, light settings) to 10 s (4 atoms, 576 k-points, spin-polarised, light settings) on 4 vCPUs (AMD EPYC), summing to 67 s.", "LDA relaxation (4 atoms, 686 k-points, 6 steps): 14 s on 4 vCPUs (AMD EPYC).", "LDA relaxation (4 atoms, 4,056 k-points, 6 steps): 14 s on 16 vCPUs (Intel Xeon).", "LDA single point with band energies (4 atoms, 864 k-points, bands at 625 k-points): 15 s on 4 vCPUs (AMD EPYC).", "Together these used 10 vCPU-minutes."]}}